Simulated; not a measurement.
{"formula": "YScMg", "space_group": "I4mm", "property": "optical response and colour of a metal", "method": {"name": "r²SCAN", "program": "dft", "known_error": "In our tests on 21 metals, its reflectance near 633 nm missed the measured one by 4 percentage points in the median, but by 19 to 28 in copper, TiN and AuAl₂, and in an earlier test by 38 in VN."}, "notes": ["The spectrum is that of independent particles, without local fields or spin–orbit coupling. The free electrons' damping isn't calculated, but taken as 0.1 eV. The transitions between bands are smeared by 0.1 eV, and their lifetimes, which would smooth peaks and dips, are left out.", "A reflectance is a flat surface's at normal incidence, and the colour is that of its mirror reflection in daylight. They and ε are means over polarisations. The film is free-standing and has that mean ε, and the sunlight is AM1.5G. The sphere is far smaller than the wavelength, and a value for a range is a mean over photon energy.", "These are the figures of the magnetic order that is given, and can change much with that order. The plasma energy and colour can be far off if the moments are false.", "The lowest plasmon is taken as the first energy at which ε₁ rises through zero with an ε₂ under 2, or under 5 if that zero is sharp. The strongest peak of energy loss can lie far higher. Over 8 eV ε₁ often grazes zero, so the plasmon can be many eV wide, and another zero could have counted. Its energy hasn't been tested against measurement.", "The remaining notes are on the crystal's structure and ground state.", "r²SCAN can give a metal moments that are too large, or that the real one lacks, and can choose the wrong order."], "structure": {"cell": {"a": 3.532, "c": 12.954}, "sites": [["Y", "2a", 0, 0, 0], ["Sc", "2a", 0, 0, 0.3232], ["Mg", "2a", 0, 0, 0.673]], "relaxed_in": "r²SCAN", "starting_structure": "a calculated one from the Alexandria database"}, "values": {"unscreened_plasma_energy_of_free_electrons_eV": 2.83, "least_unscreened_plasma_energy_over_polarisations_eV": 2.55, "polarisation_of_plasmon_and_onset": "across c", "lowest_plasmon_eV": 11.98, "interband_onset_eV": null, "reflectance_percent": {"450 nm": 57, "550 nm": 61, "633 nm": 56, "650 nm": 55}, "permittivity_at_633_nm": {"ε1": -0.67, "ε2": 22}, "interband_ε2": {"0.5 eV": 60, "0.75 eV": 40, "1 eV": 30, "1.25 eV": 23, "1.5 eV": 17, "2 eV": 22, "3 eV": 6.9, "5 eV": 4.5}, "plasmonic_quality_−ε1/ε2_at_633_nm": 0.03, "colour_CIELAB": {"L*": 82, "a*": -4, "b*": 2, "C*": 5}, "sunlight_absorbed_by_an_opaque_piece_percent": 42, "daylight_through_a_10_nm_film_percent": 24, "width_of_hyperbolic_range_eV": 0.0, "absorption_of_a_small_sphere_in_water_um2_per_um3": {"400 to 700 nm": 23, "700 to 1350 nm": 6.7}, "mean_interband_ε2_from_800_to_2500_nm": 32}, "ground_state": {"method": "r²SCAN", "program": "dft", "energy_above_hull_meV_per_atom": 47, "magnetic_order": "ferromagnetic"}, "notes_on_the_results": {"notes": ["The free electrons' plasma energy is 2.83 eV (3.0 across c and 2.6 along c). The plasmon is given for light polarised across c, where the crystal conducts best. That polarisation's ε₁ first rises through zero at 1.53 eV, but with an ε₂ of 16 that is too damped to count as a plasmon. The lowest zero that is sharp, or has little loss, is the plasmon at 11.98 eV.", "Up to 8 eV, the mean ε₂ of the transitions between bands has local peaks of 22 at 2.0 eV, 7.8 at 3.6 eV and 5.6 at 5.4 eV. For light polarised across c, the ε₂ of the transitions between bands is already over 1 at 0.3 eV, the lowest energy that is looked at, so no onset is given. A clear window, in which it stays under 1 just above the plasmon, is looked for only where the plasmon lies under 5 eV.", "At 633 nm, depending on the polarisation, it reflects 57% across c and 53% along c, a contrast of 3 points by the unrounded values.", "Between 0.5 and 5 eV, a small sphere of it in water absorbs with its most prominent peak at 3.13 eV, where its cross-section for each volume is 56 μm² per μm³ and ε is −2.1 + 5.1i for the polarisation that absorbs most. By 5 eV that cross-section has risen further, to 84. The sphere's plasmon needs ε₁ near −3.5 and a small ε₂.", "From 1.69 eV to 1.96 eV, ε₁ is negative for one polarisation and positive for another, and that is the widest of several such stretches. But to count as hyperbolic it has to be larger in size than ε₂ in both, and no such range is 0.05 eV wide. Within that stretch it comes nearest at 1.84 eV, where ε is 3.8 + 22i across c and −3.1 + 18i along c."]}, "run_times": {"this_property": ["r²SCAN single point with independent-particle optics (3 atoms, 2,700 k-points, 1,350-point k-mesh for the optics, 51 bands, k·p interpolation between the k-points, spin-polarised): 77 s on 4 vCPUs (AMD EPYC)."]}}